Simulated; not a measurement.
{"material": "amorphous Si₀.₈Ga₀.₂O₁.₉ on monolayer WS₂", "family": "amorphous insulators on monolayer channels", "design": {"channel": "WS2", "host": "Si", "guest": "Ga", "share": 0.2, "nitrogen": 0}, "what": "one periodic stack of amorphous Si₀.₈Ga₀.₂O₁.₉ and monolayer WS₂, with two interfaces", "formula": "Ga8W12H8O80S24Si32", "method": "A stack is periodic, with one perfect trigonal prismatic sheet of 12 formula units between the two faces of a film of the insulator. The film was melted and quenched alone by the learned potential PET-MAD, with every mass set to 25 u, and four hydrogens on each face, which extra anions balance (two H₂O in an oxide). Restraints kept it within 21 Å, the anions apart, and each hydrogen on an anion near its face. That potential, with D3's dispersion, laid the sheet on the film and set the stack's height. Then r²SCAN+rVV10 relaxed its atoms for up to about eight steps at Γ, and r²SCAN at one other k-point lined up the sheet and the film's middle by the potentials at their atoms. The insulator's edges are medians over 6 cells of the glass alone, which PET-MAD quenched and r²SCAN relaxed. They are from PBE0 with 1/ε∞ of exact exchange, in one snapshot of PET-MAD's zero-point and 300 K vibrations. The sheet is cut from the 2H crystal, as r²SCAN+rVV10 relaxes that. Its edges are the free sheet's in HSE06, each moved as spin–orbit coupling moves r²SCAN's. The code is our DFT code, but for the crystal, the spin–orbit shifts and the glass's ε∞, which are VASP's.", "check_against_measurements": {"summary": "This method failed its check, against 20 barriers for holes by photoemission on MoS₂ and WS₂ of one or more layers. A change of insulator was 1.31 eV off (root mean square), where 0.5 was allowed and predicting no change gives 1.28. The values were 1.0 eV off, and the worst, one each of TiO₂ and ZnO, 2.5 eV. Three changes of channel on silica were 0.95 eV off, against 0.57. Six conduction edges by internal photoemission were from 0.4 eV too low to 1.4 eV too high. These figures are from before hydrogen was tethered to the anions in the melt. The channel's gap, which the barrier for electrons subtracts, is unchecked, as are the density, the permittivity and the bonds.", "properties": {}}, "caveats": ["The barriers rest on the dipoles of the film's faces, which the potential and the assumed amount of hydrogen set, and the standard errors leave that out. The potential feels no long-range field, and nothing keeps a film unpolarised. So a stack's barriers are for the film's middle, between faces whose own can differ by 2 eV. An insulator that is grown on a sheet may meet it quite differently, and its screening of the sheet's gap isn't included.", "A stack has a gap if r²SCAN gives it over 0.3 eV at its one k-point. The others are averaged in, and the mean is unsound if they are the majority.", "By our own rule, a cell is partly crystallised if its cations' strongest Bragg peak is over half a perfect crystal's. Glassy ones have 0.15 to 0.4 of it, and some lie between.", "The hybrid's gaps of these glasses can miss those of real films by about 2 eV either way. Silica's is 9.9 eV against a measured 8.9 (Afanas'ev and Stesmans, 2000).", "The quick quench leaves defects in some films, such as molecules of water, or silicon with under four anions."], "against_photoemission": "This very pair wasn't compared. In the check's SiO₂ on monolayer WS₂, the barrier for holes is 0.97 eV above one group's measured value. In the check's SiO₂ on multilayer WS₂, the insulator's conduction edge over the channel's valence edge is 0.59 eV above one group's measured value, and the barrier for holes is 0.85 eV above one group's measured value. This design may miss by another amount.", "this_stack": {"electron_barrier_ev": 2.11, "hole_barrier_ev": 4.017, "r2scan_gap_at_one_k_point_ev": 2.47}, "mean_of_all_stacks": {"electron_barrier_ev": 1.771, "hole_barrier_ev": 4.358, "percent_with_a_gap": 93.75}, "partly_crystallised": false, "strongest_bragg_peak_of_the_cations": 0.233, "closest_pair_across_without_hydrogen": {"atoms": "S–O", "angstrom": 2.94}, "hydrogens_on_no_anion": 0, "oxygens_with_two_or_more_hydrogens": 0, "silicons_with_under_four_anions": 0, "quench_ps": 14.1, "structure_from_learned_potential": {"lattice_angstrom": [[10.97, 0.0, 0.0], [-5.485, 9.5, 0.0], [0.0, 0.0, 25.448]], "sites_fractional": [["W", 0.177, 0.6878, 0.0662], ["S", 0.8427, 0.3543, 0.0058], ["S", 0.8429, 0.3556, 0.1286], ["W", 0.3422, 0.021, 0.0663], ["S", 0.0087, 0.6873, 0.0049], ["S", 0.0106, 0.6898, 0.1268], ["W", 0.1765, 0.1889, 0.0664], ["S", 0.8414, 0.8546, 0.0052], ["S", 0.8436, 0.8552, 0.1278], ["W", 0.3429, 0.5224, 0.0663], ["S", 0.0097, 0.1897, 0.0061], ["S", 0.0102, 0.188, 0.1283], ["W", 0.5091, 0.8549, 0.0668], ["S", 0.1758, 0.5207, 0.0049], ["S", 0.1772, 0.5228, 0.1283], ["W", 0.5093, 0.355, 0.067], ["S", 0.1761, 0.0223, 0.0046], ["S", 0.1745, 0.0206, 0.1265], ["W", 0.6761, 0.6884, 0.0667], ["S", 0.3438, 0.3553, 0.005], ["S", 0.3425, 0.3561, 0.1275], ["W", 0.8428, 0.0216, 0.0668], ["S", 0.5103, 0.6892, 0.0053], ["S", 0.5097, 0.6885, 0.1281], ["W", 0.6763, 0.1879, 0.0674], ["S", 0.3432, 0.8552, 0.0048], ["S", 0.342, 0.8551, 0.1278], ["W", 0.8427, 0.5208, 0.0667], ["S", 0.5103, 0.1887, 0.0061], ["S", 0.5078, 0.1876, 0.1283], ["W", 0.0087, 0.855, 0.0657], ["S", 0.6762, 0.5209, 0.0059], ["S", 0.6761, 0.522, 0.1282], ["W", 0.0102, 0.3558, 0.0673], ["S", 0.6766, 0.0219, 0.0056], ["S", 0.6763, 0.0209, 0.1284], ["Si", 0.7107, 0.9348, 0.5749], ["O", 0.6918, 0.2954, 0.6012], ["O", 0.8814, 0.8317, 0.8385], ["Si", 0.022, 0.027, 0.536], ["Si", 0.4531, 0.244, 0.8364], ["O", 0.9826, 0.5388, 0.3685], ["Si", 0.0532, 0.2353, 0.7871], ["Si", 0.395, 0.9618, 0.6814], ["O", 0.2868, 0.1837, 0.2257], ["O", 0.6315, 0.5547, 0.4701], ["Si", 0.946, 0.2918, 0.6899], ["O", 0.2276, 0.1369, 0.6631], ["Si", 0.9919, 0.8112, 0.7154], ["O", 0.6232, 0.3993, 0.272], ["O", 0.5259, 0.5753, 0.3466], ["O", 0.8774, 0.9965, 0.5645], ["Si", 0.0829, 0.3272, 0.5245], ["O", 0.2295, 0.8604, 0.8345], ["O", 0.0406, 0.7137, 0.5477], ["O", 0.5143, 0.3198, 0.3679], ["O", 0.3861, 0.6696, 0.2885], ["O", 0.2708, 0.0676, 0.3166], ["O", 0.9246, 0.0783, 0.8052], ["O", 0.1358, 0.6967, 0.2682], ["O", 0.3121, 0.1243, 0.8081], ["O", 0.7527, 0.3091, 0.3374], ["O", 0.6216, 0.6822, 0.8003], ["O", 0.3519, 0.5147, 0.7719], ["O", 0.3803, 0.6415, 0.617], ["O", 0.9959, 0.9199, 0.4868], ["O", 0.2877, 0.3935, 0.291], ["O", 0.312, 0.397, 0.6542], ["O", 0.4215, 0.4866, 0.552], ["O", 0.5218, 0.1126, 0.6636], ["O", 0.7956, 0.7079, 0.5473], ["Ga", 0.0812, 0.8014, 0.4852], ["Si", 0.9141, 0.6385, 0.3773], ["O", 0.4354, 0.3756, 0.8547], ["O", 0.1997, 0.2267, 0.3851], ["Si", 0.2527, 0.966, 0.7862], ["O", 0.1332, 0.3181, 0.8404], ["O", 0.6564, 0.645, 0.9007], ["O", 0.7716, 0.0662, 0.4585], ["O", 0.8581, 0.5828, 0.6261], ["Si", 0.5062, 0.7531, 0.6535], ["O", 0.6664, 0.2163, 0.4991], ["O", 0.9168, 0.2745, 0.5265], ["Si", 0.4931, 0.4427, 0.5066], ["Ga", 0.2375, 0.3858, 0.4249], ["O", 0.1616, 0.413, 0.5769], ["O", 0.922, 0.6997, 0.4358], ["Si", 0.8615, 0.9663, 0.8532], ["O", 0.5391, 0.6839, 0.7028], ["O", 0.9479, 0.047, 0.9054], ["O", 0.1692, 0.2358, 0.746], ["O", 0.0928, 0.9047, 0.2436], ["Si", 0.6675, 0.1593, 0.6334], ["Si", 0.3188, 0.4811, 0.6], ["O", 0.6548, 0.8263, 0.6232], ["Si", 0.9038, 0.3655, 0.3682], ["O", 0.3808, 0.0673, 0.4242], ["Si", 0.6743, 0.4327, 0.7622], ["Si", 0.3779, 0.5475, 0.3253], ["Si", 0.6725, 0.3292, 0.5412], ["O", 0.3302, 0.8599, 0.3606], ["O", 0.133, 0.0096, 0.5728], ["O", 0.008, 0.8843, 0.6594], ["Si", 0.0249, 0.7515, 0.2715], ["O", 0.5261, 0.3298, 0.533], ["Si", 0.6414, 0.9046, 0.4612], ["O", 0.0055, 0.6715, 0.7115], ["O", 0.87, 0.3235, 0.4287], ["O", 0.4174, 0.6308, 0.8704], ["Si", 0.7911, 0.7121, 0.7964], ["O", 0.9748, 0.3022, 0.7531], ["Si", 0.3632, 0.9112, 0.421], ["Ga", 0.5597, 0.4985, 0.4027], ["O", 0.8791, 0.6388, 0.2411], ["Ga", 0.2759, 0.7344, 0.3116], ["Si", 0.1895, 0.2531, 0.6824], ["O", 0.0603, 0.1083, 0.28], ["O", 0.2333, 0.8102, 0.4586], ["O", 0.5026, 0.9003, 0.4376], ["O", 0.7763, 0.5601, 0.8034], ["O", 0.671, 0.0538, 0.5903], ["O", 0.1027, 0.1898, 0.5171], ["O", 0.4759, 0.1621, 0.8858], ["O", 0.8363, 0.7679, 0.7375], ["Si", 0.806, 0.2191, 0.4779], ["Si", 0.1599, 0.9879, 0.6331], ["O", 0.6993, 0.8087, 0.4349], ["Si", 0.6567, 0.3807, 0.332], ["O", 0.6191, 0.8578, 0.523], ["O", 0.6889, 0.8854, 0.8658], ["O", 0.7833, 0.1845, 0.6774], ["Ga", 0.3201, 0.4499, 0.8396], ["Ga", 0.1123, 0.2486, 0.3252], ["O", 0.5616, 0.4719, 0.7375], ["O", 0.985, 0.4452, 0.667], ["O", 0.1035, 0.9162, 0.7578], ["Si", 0.5839, 0.7142, 0.8649], ["O", 0.7678, 0.4277, 0.7148], ["O", 0.1493, 0.4242, 0.4739], ["Si", 0.5047, 0.5784, 0.7495], ["O", 0.3579, 0.9642, 0.7422], ["O", 0.5885, 0.2925, 0.7968], ["O", 0.8067, 0.4803, 0.5294], ["O", 0.7426, 0.5333, 0.3661], ["O", 0.2693, 0.5145, 0.373], ["Ga", 0.7943, 0.7485, 0.4772], ["O", 0.4534, 0.8552, 0.675], ["O", 0.262, 0.9233, 0.643], ["O", 0.978, 0.7578, 0.3321], ["Si", 0.8774, 0.6254, 0.5641], ["Si", 0.9032, 0.531, 0.6779], ["O", 0.9906, 0.3056, 0.3395], ["Ga", 0.3302, 0.1574, 0.3783], ["Si", 0.1766, 0.0634, 0.2679], ["O", 0.3961, 0.3881, 0.4524], ["O", 0.0395, 0.2327, 0.6621], ["H", 0.3204, 0.3567, 0.2627], ["H", 0.3778, 0.1914, 0.2222], ["H", 0.8958, 0.6289, 0.2044], ["H", 0.703, 0.4766, 0.254], ["H", 0.5671, 0.2036, 0.902], ["H", 0.0227, 0.1422, 0.8984], ["H", 0.5989, 0.5432, 0.9011], ["H", 0.2942, 0.9011, 0.8634]]}, "structure_after_r2scan": {"lattice_angstrom": [[10.97, 0.0, 0.0], [-5.485, 9.5, 0.0], [0.0, 0.0, 25.448]], "sites_fractional": [["W", 0.1801, 0.7024, 0.0668], ["S", 0.8459, 0.3684, 0.006], ["S", 0.8466, 0.3696, 0.1298], ["W", 0.345, 0.0351, 0.0669], ["S", 0.012, 0.701, 0.0051], ["S", 0.014, 0.7039, 0.1277], ["W", 0.1796, 0.2027, 0.067], ["S", 0.8436, 0.868, 0.0054], ["S", 0.8467, 0.8689, 0.1289], ["W", 0.346, 0.5362, 0.0672], ["S", 0.0127, 0.2039, 0.0064], ["S", 0.0133, 0.2022, 0.1292], ["W", 0.5128, 0.8696, 0.0675], ["S", 0.1791, 0.5351, 0.0054], ["S", 0.1802, 0.5369, 0.1291], ["W", 0.5122, 0.3691, 0.0679], ["S", 0.1792, 0.0362, 0.0046], ["S", 0.177, 0.0339, 0.1274], ["W", 0.6791, 0.7024, 0.0675], ["S", 0.3468, 0.3698, 0.0055], ["S", 0.345, 0.3698, 0.1289], ["W", 0.8461, 0.0355, 0.0674], ["S", 0.5129, 0.7033, 0.0059], ["S", 0.5124, 0.7026, 0.1291], ["W", 0.6801, 0.2025, 0.0681], ["S", 0.3467, 0.8694, 0.0052], ["S", 0.3455, 0.8691, 0.1288], ["W", 0.8458, 0.535, 0.0675], ["S", 0.5141, 0.2034, 0.0068], ["S", 0.5113, 0.2011, 0.1293], ["W", 0.0116, 0.8689, 0.0661], ["S", 0.679, 0.5346, 0.0065], ["S", 0.6792, 0.5358, 0.1293], ["W", 0.0131, 0.3698, 0.0679], ["S", 0.6799, 0.0365, 0.0059], ["S", 0.6797, 0.0352, 0.1294], ["Si", 0.7072, 0.9268, 0.5735], ["O", 0.6976, 0.2911, 0.5973], ["O", 0.8776, 0.8288, 0.8392], ["Si", 0.0198, 0.0244, 0.536], ["Si", 0.4468, 0.2406, 0.8366], ["O", 0.9849, 0.5348, 0.3703], ["Si", 0.0476, 0.23, 0.7861], ["Si", 0.3936, 0.9586, 0.6792], ["O", 0.2957, 0.1813, 0.227], ["O", 0.6322, 0.5514, 0.4703], ["Si", 0.9411, 0.2839, 0.688], ["O", 0.2232, 0.1289, 0.6641], ["Si", 0.9892, 0.805, 0.7152], ["O", 0.624, 0.3991, 0.2732], ["O", 0.5304, 0.5748, 0.3473], ["O", 0.875, 0.9928, 0.5644], ["Si", 0.0848, 0.3261, 0.5238], ["O", 0.2361, 0.8592, 0.831], ["O", 0.0381, 0.7159, 0.5517], ["O", 0.516, 0.3163, 0.3683], ["O", 0.3899, 0.6722, 0.2911], ["O", 0.2743, 0.0604, 0.317], ["O", 0.9203, 0.0728, 0.8038], ["O", 0.1333, 0.6887, 0.2701], ["O", 0.3078, 0.1231, 0.8065], ["O", 0.7558, 0.3073, 0.3372], ["O", 0.6188, 0.6768, 0.8], ["O", 0.3493, 0.5089, 0.77], ["O", 0.3818, 0.6366, 0.6167], ["O", 0.9929, 0.9156, 0.4875], ["O", 0.2951, 0.3947, 0.2905], ["O", 0.311, 0.39, 0.6537], ["O", 0.4211, 0.4799, 0.552], ["O", 0.5192, 0.1054, 0.6577], ["O", 0.7909, 0.7046, 0.5483], ["Ga", 0.0807, 0.7989, 0.4883], ["Si", 0.9169, 0.6351, 0.3786], ["O", 0.4307, 0.3736, 0.8536], ["O", 0.2011, 0.2228, 0.3839], ["Si", 0.2544, 0.9666, 0.7843], ["O", 0.1272, 0.3155, 0.8389], ["O", 0.6495, 0.6429, 0.9006], ["O", 0.769, 0.056, 0.4624], ["O", 0.8477, 0.5741, 0.6272], ["Si", 0.5049, 0.749, 0.654], ["O", 0.6747, 0.225, 0.4929], ["O", 0.9191, 0.2753, 0.525], ["Si", 0.4938, 0.4382, 0.5064], ["Ga", 0.2385, 0.3796, 0.4246], ["O", 0.1622, 0.4091, 0.5767], ["O", 0.9258, 0.6958, 0.4374], ["Si", 0.856, 0.9635, 0.8527], ["O", 0.5402, 0.68, 0.7026], ["O", 0.9388, 0.0465, 0.905], ["O", 0.1649, 0.2312, 0.7455], ["O", 0.0967, 0.9003, 0.2443], ["Si", 0.6663, 0.1522, 0.6289], ["Si", 0.3193, 0.4759, 0.5999], ["O", 0.654, 0.8266, 0.6241], ["Si", 0.91, 0.3623, 0.3653], ["O", 0.3842, 0.0637, 0.4238], ["Si", 0.6729, 0.428, 0.7637], ["Si", 0.3827, 0.547, 0.3257], ["Si", 0.6782, 0.3299, 0.5382], ["O", 0.3018, 0.8349, 0.3678], ["O", 0.1317, 0.0094, 0.573], ["O", 0.0036, 0.8761, 0.6586], ["Si", 0.0256, 0.748, 0.2727], ["O", 0.5293, 0.3265, 0.5322], ["Si", 0.6388, 0.8949, 0.4612], ["O", 0.002, 0.6647, 0.7111], ["O", 0.8836, 0.3046, 0.4241], ["O", 0.4116, 0.6283, 0.8681], ["Si", 0.789, 0.7084, 0.7971], ["O", 0.9673, 0.2938, 0.7511], ["Si", 0.3602, 0.9049, 0.4247], ["Ga", 0.5618, 0.4949, 0.4028], ["O", 0.8777, 0.6367, 0.2434], ["Ga", 0.2694, 0.7232, 0.3151], ["Si", 0.1867, 0.2473, 0.6822], ["O", 0.0666, 0.1056, 0.2793], ["O", 0.2434, 0.8187, 0.469], ["O", 0.502, 0.8932, 0.437], ["O", 0.7755, 0.5569, 0.8041], ["O", 0.6656, 0.0467, 0.5846], ["O", 0.1006, 0.1863, 0.516], ["O", 0.4616, 0.1538, 0.8859], ["O", 0.8347, 0.7633, 0.738], ["Si", 0.8104, 0.2145, 0.4758], ["Si", 0.1559, 0.9815, 0.633], ["O", 0.7003, 0.8031, 0.4341], ["Si", 0.6592, 0.3785, 0.3327], ["O", 0.6156, 0.8418, 0.5226], ["O", 0.6831, 0.8819, 0.8637], ["O", 0.7801, 0.1737, 0.6733], ["Ga", 0.3144, 0.4467, 0.8381], ["Ga", 0.1178, 0.2485, 0.323], ["O", 0.5618, 0.468, 0.7377], ["O", 0.9783, 0.4373, 0.6654], ["O", 0.1036, 0.9115, 0.7563], ["Si", 0.5781, 0.711, 0.8638], ["O", 0.7653, 0.4198, 0.7162], ["O", 0.1562, 0.4245, 0.4739], ["Si", 0.5037, 0.5736, 0.7493], ["O", 0.3627, 0.9734, 0.7397], ["O", 0.5855, 0.289, 0.7986], ["O", 0.8105, 0.4836, 0.5287], ["O", 0.7452, 0.5298, 0.3677], ["O", 0.2714, 0.5095, 0.3731], ["Ga", 0.7943, 0.7442, 0.4777], ["O", 0.4476, 0.8476, 0.6756], ["O", 0.2577, 0.9164, 0.6419], ["O", 0.9796, 0.7547, 0.3336], ["Si", 0.874, 0.6238, 0.5661], ["Si", 0.8977, 0.5234, 0.6783], ["O", 0.9997, 0.3135, 0.3318], ["Ga", 0.3322, 0.1531, 0.378], ["Si", 0.1823, 0.0595, 0.2678], ["O", 0.397, 0.3825, 0.4523], ["O", 0.0379, 0.2276, 0.6607], ["H", 0.3293, 0.3599, 0.262], ["H", 0.3867, 0.1882, 0.2245], ["H", 0.8901, 0.6305, 0.206], ["H", 0.7026, 0.4761, 0.2545], ["H", 0.5453, 0.1961, 0.907], ["H", 0.0122, 0.1424, 0.8982], ["H", 0.5914, 0.5411, 0.9016], ["H", 0.299, 0.8986, 0.8605]]}, "definitions": "The barrier for holes is the channel's valence edge less the insulator's, and that for electrons is the insulator's conduction edge less the channel's. By our own rule, the glass's valence edge passes over one filled level for every 20 anions, which in oxides usually puts it 0.2 to 0.7 eV under the highest, and with nitrogen can put it further. Its conduction edge passes over up to as many empty levels that are spread over fewer than ten atoms.", "run_times": ["r²SCAN and HSE06 on the channel in our DFT code, 2 runs (3 to 12 atoms): 22 to 28 s each on 16 vCPUs (AMD EPYC, Intel Xeon).", "melt, quench and vibrations of the glass with PET-MAD, 6 runs (116 atoms): 928 to 2,333 s each on 4 vCPUs (AMD EPYC, Intel Xeon).", "r²SCAN relaxation of the glass in our DFT code, 6 runs (116 atoms): 116 to 770 s each on 16 vCPUs (AMD EPYC, Intel Xeon).", "levels of the glass in our DFT code, once with HSE06 and twice with dielectric-dependent PBE0, 6 runs (116 atoms): 387 to 1,150 s each on 16 vCPUs (AMD EPYC, Intel Xeon).", "melt and quench of the film with PET-MAD, 16 runs (128 atoms): 1,965 to 2,548 s each on 4 vCPUs (AMD EPYC).", "relaxation of the sheet on the film with PET-MAD and D3, 16 runs (164 atoms): 379 to 715 s each on 4 vCPUs (AMD EPYC).", "r²SCAN+rVV10 relaxation of the stack in our DFT code, 16 runs (164 atoms): 47 to 336 s each on 16 vCPUs (AMD EPYC, Intel Xeon)."]}